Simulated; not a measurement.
{"formula": "ZrMnGa2", "space_group": "P4/mmm", "property": "relaxed structure and formation energy", "method": {"name": "r²SCAN", "program": "dft", "known_error": "On magnetic metals in our tests, it missed measured formation enthalpies by 0.08 eV per atom and volumes by 2% on average. Its competing phases and elements may have used any of our builds. Put on one zero, their energies agreed within 0.13 meV per atom in nine of ten, but about one magnetic run in fifty ended in another state."}, "notes": ["A learned potential took the relaxation's first steps, and DFT finished it. No distortion of lower symmetry was looked for, except any that an order of spins or orbitals brings, so the crystal may be unstable against one.", "The hull is built from a list of measured and predicted phases of these elements, in the same method. Most of those were relaxed by a learned potential and then loosely by DFT, which in a few left the potential's cell as it was.", "In our tests the cohesive energies of 22 transition metals missed by 0.4 eV per atom on average, and a compound carries its elements' errors in proportion.", "The states at the Fermi level are averaged over about 0.1 eV.", "The formation energy is relative to ω-Zr (lower in r²SCAN than its usual form), antiferromagnetic δ-Mn (lower in r²SCAN than its usual form) and α-Ga.", "Our list of phases has no other structure of this formula, so none was compared.", "r²SCAN can give a metal moments that are too large, or that the real one lacks, and can choose the wrong order."], "caution": "Some of these results are doubtful; see the notes after them.", "structure": {"cell": {"a": 4.134, "c": 3.949}, "sites": [["Zr", "1a", 0, 0, 0], ["Mn", "1c", 0.5, 0.5, 0], ["Ga", "2e", 0, 0.5, 0.5]], "relaxed_in": "r²SCAN", "before_relaxation": {"source": "a calculated one from the Alexandria database", "space_group": "P4/mmm", "cell": {"a": 4.062, "c": 4.046}, "sites": [["Zr", "1a", 0, 0, 0], ["Mn", "1c", 0.5, 0.5, 0], ["Ga", "2e", 0, 0.5, 0.5]]}}, "values": {"formation_energy_eV_per_atom": -0.451, "energy_above_hull_meV_per_atom": 55, "cohesive_energy_eV_per_atom": 4.1, "band_gap_eV": 0.0, "states_at_fermi_level_per_eV_per_atom": 0.4, "unenhanced_sommerfeld_coefficient_mJ_per_K2_per_mol_of_atoms": 0.94, "density_g_per_cm3": 7.03, "volume_Å3_per_atom": 16.87, "magnetic_order": "antiferromagnetic", "kind_of_order_is_decided_in_this_method": true, "net_moment_μB_per_formula_unit": 0.0, "dimensions_of_bonding": 3, "is_polar": false, "nearest_neighbours_Å": {"Mn–Ga": 2.86, "Zr–Ga": 2.86}, "neighbours": {"Zr": "8 Ga at 2.86 Å and 4 Mn at 2.92 Å [cuboctahedron]", "Mn": "8 Ga at 2.86 Å and 4 Zr at 2.92 Å [cuboctahedron]", "Ga": "4 Zr at 2.86 Å, 4 Mn at 2.86 Å and 4 Ga at 2.92 Å [cuboctahedron]"}, "shortest_distances_of_other_pairs_Å": {"Zr–Zr": 3.95, "Mn–Mn": 3.95}, "lowest_mixture_of_other_formulas": [{"formula": "Zr3Ga5", "space_group": "Cmcm", "share_of_atoms": 0.667, "formation_energy_eV_per_atom": -0.673, "structure_is_from": "the Materials Project"}, {"formula": "Mn3Ga", "space_group": "I4/mmm", "share_of_atoms": 0.333, "formation_energy_eV_per_atom": -0.172, "structure_is_from": "the Materials Project"}], "energy_above_that_mixture_meV_per_atom": 55}, "notes_on_the_results": {"notes": ["In its magnetic order, a distortion strains the crystal by up to 0.2%, which is averaged out in the structure that is given."]}, "run_times": {"relaxation_and_ground_state": ["The learned potential PET-OMat, first guess at the structure, which DFT may not use (4 atoms): 9 s on 4 vCPUs (Intel Xeon).", "r²SCAN single point, 9 runs (spin-polarised): from 5 s (4 atoms, 128 k-points) to 16 s (8 atoms, 216 k-points, light settings) on 4 vCPUs, summing to 82 s.", "r²SCAN single point, 2 runs (spin-polarised): 13 s (16 atoms, 160 k-points, light settings) and 34 s (8 atoms, 1,536 k-points) on 16 vCPUs (AMD EPYC).", "r²SCAN relaxation (4 atoms, 588 k-points, spin-polarised, 4 steps): 12 s on 4 vCPUs (AMD EPYC).", "r²SCAN relaxation, 5 runs (spin-polarised): from 10 s (8 atoms, 294 k-points, 5 steps) to 19 s (16 atoms, 160 k-points, 5 steps) on 16 vCPUs (AMD EPYC), summing to 66 s.", "r²SCAN single point with band energies (8 atoms, 1,536 k-points, bands at 274 k-points, spin-polarised): 43 s on 16 vCPUs (Intel Xeon).", "Together these used 48 vCPU-minutes."]}}